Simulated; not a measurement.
{"formula": "Ca8Au2In", "space_group": "C2/m", "property": "orbital make-up of the electronic states", "method": {"name": "r²SCAN, with Löwdin's projections of the states", "program": "our DFT code", "known_error": "In our tests on 61 crystals, our DFT code and VASP agreed within 0.05 eV on a centre and 1 point on a share nine times in ten, but another choice of orbitals often changes a share by 10 to 60% of itself, and typically moves a centre by 0.1 eV, or by 0.3 for an early metal's d and 0.7 for a metal's p."}, "notes": ["Our DFT code projects the states on free atoms' orbitals, made orthogonal by Löwdin's method, and our own script averages over energy, so counts and shares are approximate.", "A shell's centre is the mean energy of the middle 80% of its filled states, over all its element's atoms, and its marks are the means around their 10% and 90% points. Its count includes its share of the bonds, so a formally empty shell has one too.", "Energies are from the Fermi level, and states are counted down to −12 eV, or −17 for In 5s and In 5p. A shell may have gaps between its marks, so its centre is a mean and needn't be a level. Weight in a distant band can pull a mark far out, and the centre too.", "Densities of states are of both spins, and are converged to about 5%, except beside narrow peaks and in dips. Those at the Fermi level are averaged over about 0.1 eV, so beside a steep edge they take in its tail.", "The rest of the states lies in shells that aren't named, such as most elements' outer s, or in no orbital, as between the atoms. Most metals' empty p shells aren't projected on, so their neighbours' counts and shares take in part of that weight.", "The empty d shell of Ca is projected on for the shares, and not for the counts.", "The d shell of Ca is wide enough to take in part of the neighbours' states, so its weight at the Fermi level can be too high.", "These states are calculated without spin–orbit coupling, which would split Au 5d and In 5p."], "structure": {"cell": {"a": 9.366, "b": 13.733, "c": 5.708, "beta": 104.11}, "sites": [["Ca", "4g", 0, 0.2422, 0], ["Ca", "4i", 0.3736, 0, 0.1919], ["Ca", "8j", 0.1936, 0.1304, 0.5831], ["Au", "4h", 0, 0.3174, 0.5], ["In", "2a", 0, 0, 0]], "relaxed_in": "r²SCAN", "starting_structure": "a calculated one from the Alexandria database"}, "values": {"filled_shells": {"Au 5d": {"electrons_per_atom": 9.8, "centre_eV": -4.9, "lower_mark_eV": -5.0, "upper_mark_eV": -4.7}, "In 5s": {"electrons_per_atom": 1.7, "centre_eV": -5.07, "lower_mark_eV": -5.8, "upper_mark_eV": -2.4}, "In 5p": {"electrons_per_atom": 3.8, "centre_eV": -1.16, "lower_mark_eV": -2.3, "upper_mark_eV": -0.3}}, "states_at_the_fermi_level_per_eV_per_atom": 0.58, "mean_states_per_eV_per_atom_in_ranges_from_the_fermi_level": {"−1.5 to 0 eV": 0.57, "−0.3 to 0 eV": 0.62, "0 to 0.3 eV": 0.6, "0 to 1.5 eV": 0.97}, "shares_at_the_fermi_level_percent": {"Ca 3d": 59, "In 5p": 11, "Au 5d": 1, "the rest": 29}, "states_at_the_fermi_level_per_eV_per_atom_of_its_element": {"Ca 3d": 0.47, "Au 5d": 0.026, "In 5s": 0.015, "In 5p": 0.71}}, "ground_state": {"method": "r²SCAN", "program": "our DFT code", "energy_above_hull_meV_per_atom": 56, "magnetic_order": "none"}, "notes_on_the_results": {"notes": ["Within 1.5 eV of the Fermi level the density of states, per eV and atom and averaged over about 0.1 eV, is highest (1.32) at the upper end of that range. Within 1.5 eV of the Fermi level it is lowest (0.33) at the lower end of that range."]}, "run_times": {"this_property": ["Our DFT code, r²SCAN single point with density of states, 2 runs (11 atoms, 175 k-points, 972-point k-mesh for the density of states): 53 to 55 s each on 16 vCPUs (AMD EPYC).", "Of these, the runs added for the analysis of the shells (methods run: r²SCAN) used 14 vCPU-minutes.", "Of these, the runs added for the analysis of the Fermi level (methods run: r²SCAN) used 15 vCPU-minutes.", "A calculation may also rest on runs that weren't added for it."]}}